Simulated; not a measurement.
{"formula": "Y3ONS2", "space_group": "C2/m", "property": "point defect", "of": {"defect": "Mg on Y's site", "site": ["Y", "4i", 0.1967, 0, 0.672]}, "method": {"name": "r²SCAN supercell at one k-point, searched from several starting structures in PBEsol, corrected for its size, and set against HSE06's band edges", "program": "VASP 6.6.1, with our DFT code for the band edges and the permittivity, and pydefect 0.10.1 for the correction", "known_error": "Twenty-four acceptors' levels were 0.26 eV from measured ones on average, and mostly too deep, and localised holes were up to 0.8 eV too deep; formation energies were 0.5 eV off for Schottky and Frenkel pairs, nearly all in halides, and a like calculation of neutral oxygen vacancies was 0.8 eV off."}, "notes": ["The remaining notes are on the crystal's structure and ground state.", "The gap in r²SCAN is typically 20 to 30% too narrow, by our tests."], "caution": "Some of these results are doubtful; see the notes after them.", "structure": {"cell": {"a": 15.134, "b": 3.825, "c": 9.522, "beta": 99.54}, "sites": [["Y", "4i", 0.0524, 0, 0.2625], ["Y", "4i", 0.1967, 0, 0.672], ["Y", "4i", 0.3895, 0, 0.0555], ["O", "4i", 0.4599, 0, 0.8613], ["N", "4i", 0.0951, 0, 0.8055], ["S", "4i", 0.2152, 0, 0.1519], ["S", "4i", 0.3648, 0, 0.5302]], "relaxed_in": "r²SCAN", "starting_structure": "a calculated one, made by putting other elements into a structure from the Materials Project or the Crystallography Open Database and relaxing it with the learned potential PET-OMat"}, "values": {"host_band_gap_eV": 3.24, "stable_charges": [0, -1], "further_charges_may_be_stable": true, "transition_levels": [{"charges": "0/-1", "above_valence_band_eV": 0.8, "below_conduction_band_eV": 2.43, "kind": "hole localised at the defect"}], "formation_energy_with_fermi_level_at_valence_band_top_eV": {"0": 2.3, "-1": 3.1}, "formation_energy_with_fermi_level_in_mid_gap_eV": 1.49, "growth_for_these_energies": {"favours_the_defect": "most", "chemical_potentials_from_elements_at_0_K_eV": {"Mg": -1.18, "Y": -2.89}, "in_equilibrium_with": ["the phases into which the crystal would decompose, in its place", "N₂ gas at 1000 K and 1 bar", "solid Y₄N₂S₃ from the Materials Project", "solid Y₂O₂S from the Materials Project", "solid YN from the Materials Project", "solid Y₄MgO₄S₃ from our own calculations"]}, "unpaired_electrons": {"0": 1, "-1": 0}, "capture_of_a_carrier": {"charge_before": 0, "captures": "electron", "zero_phonon_line_eV": 2.43, "relaxation_energy_eV": 0.63, "mean_phonon_energy_meV": 41, "huang_rhys_factor": 15.1, "classical_barrier_to_nonradiative_capture_eV": 1.31, "emission_peak_if_radiative_eV": 1.81, "emission_width_at_300_K_eV": 0.46}}, "ground_state": {"method": "r²SCAN", "program": "our DFT code", "energy_above_hull_meV_per_atom": 7, "magnetic_order": "none"}, "notes_on_the_results": {"notes": ["Charges from +1 to −1 were calculated, in a supercell of 56 atoms whose images lie 9.5 Å apart. There, at one mean-value k-point, away from Γ, VASP relaxed eleven defect structures with PBEsol, and then, with r²SCAN, the best at each charge that the defect held. A relaxation stops, often at its first step in the second functional, once it is predicted to gain under 4 meV more in the first or 8 meV in the second, and that gain is counted. One that runs out of steps may have up to 50 meV left. The size correction (after Kumagai and Oba) uses a static permittivity of 12.4 to 14.9 by axis. Of three sites it is on the one that is lowest at a charge of −1, by 0.28 and 0.59 eV in PBEsol. Its other charges were started only there, and on another site its levels may differ.", "Aligned by the mean electrostatic potential, HSE06's valence-band top lies 0.49 eV below r²SCAN's, and its conduction-band bottom 0.16 eV above r²SCAN's, whose gap is 2.59 eV with the supercell's settings. Unless it is said below, a deep level stays put while those edges move, so its depth changes by that edge's shift.", "At the level (0/−1) the hole is localised on and around one N (one with 1 Mg and 3 Y neighbours). Its energy is taken from the orbital that it empties, in the distorted cell with that orbital filled, since r²SCAN would spread it out, and moves with the valence-band top from r²SCAN to HSE06. It isn't known whether the defect can turn positive, since no starting structure put a second hole into the first one's distortion.", "At a charge of −1, it has 1 N at 2.04 Å and 4 S at 2.67 to 2.74 Å, where Y had 1 N at 2.15 Å and 4 S at 2.75 Å. At a charge of 0 the defect has the localised hole. 52% of its orbital is on one N, with 21% on one Y nearby. The N's bond to Mg, of 2.04 Å, lengthens by 0.08 Å, and its 3 bonds to Y, of 2.17 to 2.26 Å, lengthen by between 0.09 and 0.12 Å.", "These energies put the crystal 7 meV per atom above its competing phases of other formulas, which is within the functional's error, so it is taken as level with them, which narrows the chemical potentials' range or fixes them.", "At a charge of 0 the defect can capture an electron from the conduction-band bottom, which frees 2.43 eV. The atoms then move, by 2.1 amu^½ Å in mass-weighted distance, and give 0.63 eV to phonons, so the emission peaks at 1.81 eV. Of that relaxation, 0.20 eV is the correction for the cell's size, mostly for the ions' polarisation beyond it. The motion and its forces are only those within the cell. By the forces that set off that motion, the phonons' mean energy is 41 meV, and so the Huang–Rhys factor is 15. That makes the band 0.38 eV wide at half its height in the cold, and 0.46 eV at 300 K. The two states' parabolas cross 1.3 eV up, which is the classical barrier to capture without light. Any error in HSE06's gap passes into these energies. Stiff modes rule the phonons' mean energy, so the Huang–Rhys factor is a lower bound. In our tests in GaN, this method's emission peaks were 0.15 to 0.9 eV too low.", "With the Fermi level at the valence-band top, the formation energy is 4.33 eV at a charge of +1. By these runs that charge is never stable, and in a larger cell the defect may not keep it.", "N₂ and O₂ are taken as no richer than at 1000 K and 1 bar, and all else is at 0 K. With the Fermi level less than 0.13 eV below the conduction-band bottom its energy is below zero, so it would form until it had pushed the Fermi level back.", "Only the nearest neighbours are listed, so longer bonds may be left out. HSE06 often makes so wide a gap too narrow, by a few tenths of an eV or, in the widest, by over 2 eV, so levels may lie further from one edge or both than is given, and one just inside the true gap may be missed. The edges' error also passes into the formation energies of charged states, and of those with a shallow or localised carrier."]}, "run_times": {"this_property": ["Our DFT code, r²SCAN single point (14 atoms, 36 k-points): 8 s on 4 vCPUs (AMD EPYC).", "Our DFT code, HSE06 single point with band energies (14 atoms, 36 k-points, bands at 3 k-points): 80 s on 16 vCPUs (AMD EPYC).", "Our DFT code, r²SCAN single point with band energies (14 atoms, 81 k-points, bands at 4 k-points): 13 s on 4 vCPUs (AMD EPYC).", "Our DFT code, r²SCAN DFPT Γ-point phonons, permittivity and Born charges with their ground state (14 atoms, 60 k-points, further k-points of its own for the field's response): 60 s on 16 vCPUs (AMD EPYC).", "pydefect, finite-size charge corrections, 18 runs: 2 to 5 s each on 4 vCPUs, summing to 51 s.", "Its runs, timed or not, include those on the perfect crystal, and any on an element, but not those behind its hull of competing phases."]}}